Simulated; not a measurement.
{"formula": "Ag2ScInSe4", "space_group": "I-4", "property": "electric field gradients and quadrupole couplings", "method": {"name": "r²SCAN+rVV10", "program": "dft", "known_error": "In our tests on 74 crystals, 83 quadrupole couplings of various elements lay typically 10% from the measured ones, and within 25% four times in five, though small ones can be far off."}, "notes": ["The gradients are for atoms at rest. Vzz is the tensor's principal value of largest size. A coupling is the size of eQVzz/h, for the isotope's tabulated quadrupole moment Q (Stone, IAEA, INDC(NDS)-0833, 2021). A site's number counts its element's sites in the structure's order.", "Spin–orbit coupling is left out, which can move the gradients at and beside In. In our tests it moved some heavy elements' by next to nothing, and Bi's in Bi₂Se₃ by over half.", "The remaining notes are on the crystal's structure and ground state.", "r²SCAN+rVV10 puts Cu's and Ag's filled d levels too high, so such a compound's gap is typically 0.6 to 1.1 eV too narrow, and can close."], "values": {"sites": {"Ag1": {"Vzz_1e21_V_per_m2": 1.28, "asymmetry": 0.0}, "Ag2": {"Vzz_1e21_V_per_m2": 1.55, "asymmetry": 0.0}, "Sc": {"Vzz_1e21_V_per_m2": -0.65, "asymmetry": 0.0, "isotope": "45Sc", "quadrupole_coupling_size_MHz": 3.48, "highest_NQR_line_MHz": 0.746}, "In": {"Vzz_1e21_V_per_m2": -0.75, "asymmetry": 0.0, "Vzz_axis": "along c", "isotope": "115In", "quadrupole_coupling_size_MHz": 14.0, "highest_NQR_line_MHz": 2.34}, "Se": {"Vzz_1e21_V_per_m2": 15.7, "asymmetry": 0.43}}}, "structure": {"cell": {"a": 6.064, "c": 11.917}, "sites": [["Ag", "2a", 0, 0, 0], ["Ag", "2c", 0, 0.5, 0.25], ["Sc", "2b", 0, 0, 0.5], ["In", "2d", 0, 0.5, 0.75], ["Se", "8g", 0.241, 0.2488, 0.624]], "relaxed_in": "r²SCAN+rVV10", "starting_structure": "a calculated one from the Alexandria database"}, "ground_state": {"method": "r²SCAN+rVV10", "program": "dft", "energy_above_hull_meV_per_atom": 99, "magnetic_order": "none"}, "notes_on_the_results": {"notes": ["By Löwdin's projections, In's p orbital along the axis of Vzz holds 0.54 electrons, and the two across it 0.53 each on average. These counts move charge from anions to cations, so they compare only between sites with like neighbours, and to about 0.03 electron. In our tests an imbalance of under 0.2 electron followed the gradient poorly."]}, "run_times": {"this_property": ["r²SCAN+rVV10 single point with electric field gradients (8 atoms, 200 k-points): 34 s on 4 vCPUs (AMD EPYC).", "r²SCAN+rVV10 single point (8 atoms, 200 k-points): 39 s on 4 vCPUs (AMD EPYC).", "Together these used 4.9 vCPU-minutes."]}}